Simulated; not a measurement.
{"series": "Ions by the loss of Me from SnMeBrₙ, in the gas", "what_changes": "the number of Br ligands, n", "about": "These values are gathered from the members' own records, and the series may have further members that aren't given here. A pair of members is compared in the methods that have both. The methods disagree on it if two put it in opposite orders, each by more than any stated margin, and it's otherwise too close to tell if one is within that margin. Signs are counted likewise. A percentage is null where the mean size is within the margin. Agreement between methods doesn't show that they're right.", "quantities": [{"quantity": "the threshold at 0 K of dissociative attachment, with the electron on what is lost, in eV", "methods_and_checks": ["A threshold is the least energy that an electron has to bring for the parts at rest, with no barrier or resonance calculated, and a negative one means that the step gives out energy. Single points in PySCF, in a triple-zeta basis with diffuse functions (quadruple zeta for CCSD(T)), on ωB97X-D3(BJ) structures, with a shared spin–orbit shift and, unless the value is vertical, zero-point energy. A member may never have been made. Each ion has the lowest form that any start reached. Other isomers weren't searched for, and may lie lower. Thresholds of attachment aren't checked against measurements."], "members": [{"member": "e⁻ + SnMe → Sn + CH3⁻", "note": "One determinant may give only part of the spin–orbit lowering of the free Sn, so thresholds that produce it may be too high.", "ωB97M-V": 2.21, "PBE0-D3(BJ)": 2.3, "r²SCAN-D4": 2.24, "B2GP-PLYP-D3(BJ)": 2.26, "CCSD(T)": 2.16}, {"member": "e⁻ + SnMeBr → SnBr + CH3⁻", "ωB97M-V": 2.29, "PBE0-D3(BJ)": 2.36, "r²SCAN-D4": 2.27, "B2GP-PLYP-D3(BJ)": 2.34, "CCSD(T)": 2.29}, {"member": "e⁻ + SnMeBr2 → SnBr2 + CH3⁻", "ωB97M-V": 0.98, "PBE0-D3(BJ)": 1.11, "r²SCAN-D4": 1.08, "B2GP-PLYP-D3(BJ)": 0.95, "CCSD(T)": 0.92}, {"member": "e⁻ + SnMeBr3 → SnBr3 + CH3⁻", "ωB97M-V": 2.74, "PBE0-D3(BJ)": 2.74, "r²SCAN-D4": 2.6, "B2GP-PLYP-D3(BJ)": 2.76, "CCSD(T)": 2.77}], "agreement": {"margin": 0.05, "all methods": {"on_each_member's_sign": {"agree": 4, "disagree": 0}, "on_each_pair's_order": {"agree": 5, "disagree": 0, "too_close_to_tell": 1}}, "PBE0-D3(BJ) against ωB97M-V": {"on_each_member's_sign": {"agree": 4, "disagree": 0}, "on_each_pair's_order": {"agree": 6, "disagree": 0}, "mean_difference": 0.0725, "mean_absolute_difference_as_percent_of_the_mean_size": 3.5, "mean_absolute_difference_in_changes_between_members_as_percent_of_their_mean_size": 7.6}, "r²SCAN-D4 against ωB97M-V": {"on_each_member's_sign": {"agree": 4, "disagree": 0}, "on_each_pair's_order": {"agree": 5, "disagree": 0, "too_close_to_tell": 1}, "mean_difference": -0.0075, "mean_absolute_difference_as_percent_of_the_mean_size": 3.5, "mean_absolute_difference_in_changes_between_members_as_percent_of_their_mean_size": 14.4}, "B2GP-PLYP-D3(BJ) against ωB97M-V": {"on_each_member's_sign": {"agree": 4, "disagree": 0}, "on_each_pair's_order": {"agree": 6, "disagree": 0}, "mean_difference": 0.0225, "mean_absolute_difference_as_percent_of_the_mean_size": 1.8, "mean_absolute_difference_in_changes_between_members_as_percent_of_their_mean_size": 5.0}, "CCSD(T) against ωB97M-V": {"on_each_member's_sign": {"agree": 4, "disagree": 0}, "on_each_pair's_order": {"agree": 6, "disagree": 0}, "mean_difference": -0.02, "mean_absolute_difference_as_percent_of_the_mean_size": 1.7, "mean_absolute_difference_in_changes_between_members_as_percent_of_their_mean_size": 6.0}}}, {"quantity": "the threshold at 0 K of dissociative ionisation, in eV", "methods_and_checks": ["A threshold is the least energy that an electron has to bring for the parts at rest, with no barrier or resonance calculated, and a negative one means that the step gives out energy. Single points in PySCF, in a triple-zeta basis with diffuse functions (quadruple zeta for CCSD(T)), on ωB97X-D3(BJ) structures, with a shared spin–orbit shift and, unless the value is vertical, zero-point energy. A member may never have been made. Each ion has the lowest form that any start reached. Other isomers weren't searched for, and may lie lower. The check that follows covers only the members that are marked as within it. On 16 measured thresholds of dissociative ionisation (of halomethanes, three hydrides and three carbonyls), ωB97M-V is off by a mean of 0.25 eV (2.1%), which passes the limit of 3% that was set beforehand, as do its trends."], "members": [{"member": "e⁻ + SnMe → Sn⁺ + CH3 + 2 e⁻", "ωB97M-V": 9.3, "PBE0-D3(BJ)": 9.38, "r²SCAN-D4": 9.36, "B2GP-PLYP-D3(BJ)": 9.27, "CCSD(T)": 9.35}, {"member": "e⁻ + SnMeBr → SnBr⁺ + CH3 + 2 e⁻", "ωB97M-V": 9.44, "PBE0-D3(BJ)": 9.4, "r²SCAN-D4": 9.31, "B2GP-PLYP-D3(BJ)": 9.34, "CCSD(T)": 9.44}, {"member": "e⁻ + SnMeBr2 → SnBr2⁺ + CH3 + 2 e⁻", "ωB97M-V": 10.51, "PBE0-D3(BJ)": 10.42, "r²SCAN-D4": 10.31, "B2GP-PLYP-D3(BJ)": 10.39, "CCSD(T)": 10.51}, {"member": "e⁻ + SnMeBr3 → SnBr3⁺ + CH3 + 2 e⁻", "ωB97M-V": 11.05, "PBE0-D3(BJ)": 10.93, "r²SCAN-D4": 10.8, "B2GP-PLYP-D3(BJ)": 10.94, "CCSD(T)": 11.04}], "agreement": {"margin": 0.05, "all methods": {"on_each_member's_sign": {"agree": 4, "disagree": 0}, "on_each_pair's_order": {"agree": 5, "disagree": 0, "too_close_to_tell": 1}}, "PBE0-D3(BJ) against ωB97M-V": {"on_each_member's_sign": {"agree": 4, "disagree": 0}, "on_each_pair's_order": {"agree": 5, "disagree": 0, "too_close_to_tell": 1}, "mean_difference": -0.0425, "mean_absolute_difference_as_percent_of_the_mean_size": 0.8, "mean_absolute_difference_in_changes_between_members_as_percent_of_their_mean_size": 10.3}, "r²SCAN-D4 against ωB97M-V": {"on_each_member's_sign": {"agree": 4, "disagree": 0}, "on_each_pair's_order": {"agree": 5, "disagree": 0, "too_close_to_tell": 1}, "mean_difference": -0.13, "mean_absolute_difference_as_percent_of_the_mean_size": 1.6, "mean_absolute_difference_in_changes_between_members_as_percent_of_their_mean_size": 15.8}, "B2GP-PLYP-D3(BJ) against ωB97M-V": {"on_each_member's_sign": {"agree": 4, "disagree": 0}, "on_each_pair's_order": {"agree": 6, "disagree": 0}, "mean_difference": -0.09, "mean_absolute_difference_as_percent_of_the_mean_size": 0.9, "mean_absolute_difference_in_changes_between_members_as_percent_of_their_mean_size": 4.4}, "CCSD(T) against ωB97M-V": {"on_each_member's_sign": {"agree": 4, "disagree": 0}, "on_each_pair's_order": {"agree": 6, "disagree": 0}, "mean_difference": 0.01, "mean_absolute_difference_as_percent_of_the_mean_size": 0.1, "mean_absolute_difference_in_changes_between_members_as_percent_of_their_mean_size": 2.8}}}, {"quantity": "the threshold at 0 K of dissociative attachment, with the electron on what remains, in eV", "methods_and_checks": ["A threshold is the least energy that an electron has to bring for the parts at rest, with no barrier or resonance calculated, and a negative one means that the step gives out energy. Single points in PySCF, in a triple-zeta basis with diffuse functions (quadruple zeta for CCSD(T)), on ωB97X-D3(BJ) structures, with a shared spin–orbit shift and, unless the value is vertical, zero-point energy. A member may never have been made. Each ion has the lowest form that any start reached. Other isomers weren't searched for, and may lie lower. Thresholds of attachment aren't checked against measurements."], "members": [{"member": "e⁻ + SnMe → Sn⁻ + CH3", "ωB97M-V": 1.15, "PBE0-D3(BJ)": 0.98, "r²SCAN-D4": 0.75, "B2GP-PLYP-D3(BJ)": 1.09, "CCSD(T)": 0.98}, {"member": "e⁻ + SnMeBr → SnBr⁻ + CH3", "ωB97M-V": 0.97, "PBE0-D3(BJ)": 0.85, "r²SCAN-D4": 0.64, "B2GP-PLYP-D3(BJ)": 0.94, "CCSD(T)": 0.91}, {"member": "e⁻ + SnMeBr2 → SnBr2⁻ + CH3", "ωB97M-V": -0.7, "PBE0-D3(BJ)": -0.7, "r²SCAN-D4": -0.82, "B2GP-PLYP-D3(BJ)": -0.77, "CCSD(T)": -0.75}, {"member": "e⁻ + SnMeBr3 → SnBr3⁻ + CH3", "ωB97M-V": -1.22, "PBE0-D3(BJ)": -1.25, "r²SCAN-D4": -1.43, "B2GP-PLYP-D3(BJ)": -1.33, "CCSD(T)": -1.24}], "agreement": {"margin": 0.05, "all methods": {"on_each_member's_sign": {"agree": 4, "disagree": 0}, "on_each_pair's_order": {"agree": 6, "disagree": 0}}, "PBE0-D3(BJ) against ωB97M-V": {"on_each_member's_sign": {"agree": 4, "disagree": 0}, "on_each_pair's_order": {"agree": 6, "disagree": 0}, "mean_difference": -0.08, "mean_absolute_difference_as_percent_of_the_mean_size": 7.9, "mean_absolute_difference_in_changes_between_members_as_percent_of_their_mean_size": 6.8}, "r²SCAN-D4 against ωB97M-V": {"on_each_member's_sign": {"agree": 4, "disagree": 0}, "on_each_pair's_order": {"agree": 6, "disagree": 0}, "mean_difference": -0.265, "mean_absolute_difference_as_percent_of_the_mean_size": 26.2, "mean_absolute_difference_in_changes_between_members_as_percent_of_their_mean_size": 10.9}, "B2GP-PLYP-D3(BJ) against ωB97M-V": {"on_each_member's_sign": {"agree": 4, "disagree": 0}, "on_each_pair's_order": {"agree": 6, "disagree": 0}, "mean_difference": -0.0675, "mean_absolute_difference_as_percent_of_the_mean_size": 6.7, "mean_absolute_difference_in_changes_between_members_as_percent_of_their_mean_size": 2.8}, "CCSD(T) against ωB97M-V": {"on_each_member's_sign": {"agree": 4, "disagree": 0}, "on_each_pair's_order": {"agree": 6, "disagree": 0}, "mean_difference": -0.075, "mean_absolute_difference_as_percent_of_the_mean_size": 7.4, "mean_absolute_difference_in_changes_between_members_as_percent_of_their_mean_size": 5.2}}}]}